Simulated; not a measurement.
{"formula": "Sr2Pd3Zn5", "space_group": "Ibam", "property": "orbital make-up of the electronic states", "method": {"name": "r²SCAN, with Löwdin's projections of the states", "program": "our DFT code", "known_error": "In our tests on 61 crystals, our DFT code and VASP agreed within 0.05 eV on a centre and 1 point on a share nine times in ten, but another choice of orbitals often changes a share by 10 to 60% of itself, and typically moves a centre by 0.1 eV, or by 0.3 for an early metal's d and 0.7 for a metal's p."}, "notes": ["Our DFT code projects the states on free atoms' orbitals, made orthogonal by Löwdin's method, and our own script averages over energy, so counts and shares are approximate.", "A shell's centre is the mean energy of the middle 80% of its filled states, over all its element's atoms, and its marks are the means around their 10% and 90% points. Its count includes its share of the bonds, so a formally empty shell has one too.", "In our tests against measurement (in arXiv:1505.05245 and arXiv:2007.11150), r²SCAN put the d states of Zn and Cd 1.6 to 3.2 eV too high.", "Energies are from the Fermi level, and states are counted down to −12 eV, or −17 for Zn 3d. A shell may have gaps between its marks, so its centre is a mean and needn't be a level. Weight in a distant band can pull a mark far out, and the centre too.", "Densities of states are of both spins, and are converged to about 5%, except beside narrow peaks and in dips. Those at the Fermi level are averaged over about 0.1 eV, so beside a steep edge they take in its tail.", "The empty d shell of Sr is projected on for the shares, and not for the counts.", "The d shell of Sr is wide enough to take in part of the neighbours' states, so its weight at the Fermi level can be too high."], "caution": "Some of these results are doubtful; see the notes after them.", "values": {"filled_shells": {"Pd 4d": {"electrons_per_atom": 9.7, "centre_eV": -3.03, "lower_mark_eV": -4.4, "upper_mark_eV": -2.2}, "Zn 3d": {"electrons_per_atom": 10.0, "centre_eV": -7.38, "lower_mark_eV": -7.7, "upper_mark_eV": -7.0}}, "states_at_the_fermi_level_per_eV_per_atom": 0.42, "mean_states_per_eV_per_atom_in_ranges_from_the_fermi_level": {"−1.5 to 0 eV": 0.34, "−0.3 to 0 eV": 0.41, "0 to 0.3 eV": 0.4, "0 to 1.5 eV": 0.47}, "shares_at_the_fermi_level_percent": {"Sr 4d": 25, "Pd 4d": 11, "Zn 3d": 1, "the rest": 63}, "states_at_the_fermi_level_per_eV_per_atom_of_its_element": {"Sr 4d": 0.53, "Pd 4d": 0.16, "Zn 3d": 0.008}}, "structure": {"cell": {"a": 10.259, "b": 12.398, "c": 6.25}, "sites": [["Sr", "8j", 0.2436, 0.124, 0], ["Pd", "4a", 0, 0, 0.25], ["Pd", "8j", 0.129, 0.3772, 0], ["Zn", "4b", 0.5, 0, 0.25], ["Zn", "8g", 0, 0.2545, 0.25], ["Zn", "8j", 0.124, 0.875, 0]], "relaxed_in": "r²SCAN", "starting_structure": "a calculated one from the Alexandria database"}, "ground_state": {"method": "r²SCAN", "program": "our DFT code", "energy_above_hull_meV_per_atom": 39, "magnetic_order": "none"}, "notes_on_the_results": {"notes": ["Within 1.5 eV of the Fermi level the density of states, per eV and atom and averaged over about 0.1 eV, is highest (0.53) at +0.75 eV. Within 1.5 eV of the Fermi level it is lowest (0.28) at −0.50 eV.", "The rest of the states lies in shells that aren't named, such as most elements' outer s, or in no orbital, as between the atoms. At the Fermi level it is so large that the named shells are a poor description. Most metals' empty p shells aren't projected on, so their neighbours' counts and shares take in part of that weight."]}, "run_times": {"this_property": ["Our DFT code, r²SCAN single point with density of states, 2 runs (20 atoms, 7×7×7 k-mesh, 12×12×12 k-mesh for the density of states): 92 s to 2.8 min each on 16 vCPUs.", "Of these, the runs added for the analysis of the shells (methods run: r²SCAN) used 25 vCPU-minutes.", "Of these, the runs added for the analysis of the Fermi level (methods run: r²SCAN) used 45 vCPU-minutes.", "A calculation may also rest on runs that weren't added for it."]}}